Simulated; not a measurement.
{"material": "amorphous Zn₄₈Ge₃₀Ga₂₂ oxide", "nominal_atomic_percent": {"Ga": 9.13, "Ge": 12.45, "O": 58.51, "Zn": 19.92}, "how_its_cells_were_made": "The learned potential PET-MAD-S 1.6 cooled 6 melts of about 100 atoms (starting temperature 3300 to 3600 K) at 73 to 80 K/ps, with its pressure corrected to DFT's, to 45% of their starting temperature, and then to 300 K in a few ps. VASP, in r²SCAN+rVV10 without spin, then relaxed each glass's atoms and volume at 0 K. Springs kept the hot anions from pairing. So fast a quench leaves more disorder than a real glass has, and the composition may really crystallise or unmix.", "cell": "Number 4 of 6. One cell's values scatter about the glass's.", "atoms_in_the_cell": {"Ga": 8, "Ge": 13, "O": 58, "Zn": 20}, "structure": {"method": "A learned potential's quench, last relaxed in r²SCAN+rVV10 by our DFT code.", "cubic_cell_side_angstrom": 10.785, "positions_angstrom": {"Ga": [[10.42, 6.78, 7.18], [1.47, 0.08, 4.04], [1.23, 7.68, 4.66], [10.42, 0.23, 1.97], [3.37, 9.95, 5.88], [8.51, 9.97, 0.14], [8.75, 7.2, 4.59], [7.33, 4.24, 0.73]], "Ge": [[3.59, 6.27, 10.32], [5.15, 3.49, 6.42], [10.26, 3.55, 7.82], [7.43, 1.45, 2.57], [4.7, 3.83, 1.38], [3.86, 9.55, 0.17], [8.25, 4.26, 5.85], [7.89, 7.18, 1.88], [6.06, 4.81, 8.99], [0.19, 8.08, 1.82], [1.64, 1.6, 7.32], [3.39, 5.66, 4.94], [7.86, 10.61, 7.88]], "O": [[3.16, 6.17, 1.23], [0.8, 9.63, 2.53], [2.53, 6.31, 8.95], [3.52, 0.56, 0.35], [0.25, 7.06, 0.45], [7.06, 9.02, 8.13], [3.98, 4.81, 6.4], [5.43, 10.08, 10.12], [0.14, 2.33, 6.67], [7.64, 1.21, 4.3], [4.72, 6.49, 4.1], [2.58, 4.47, 3.97], [5.85, 5.25, 1.51], [6.52, 4.22, 5.46], [0.62, 1.32, 0.82], [8.01, 5.87, 3.43], [1.08, 6.99, 2.99], [6.13, 6.42, 8.33], [7.42, 8.13, 5.41], [10.64, 0.88, 3.78], [10.65, 3.04, 9.38], [10.35, 7.6, 5.4], [0.36, 5.05, 7.39], [0.15, 4.16, 1.94], [4.65, 2.1, 5.55], [3.76, 9.24, 7.46], [9.18, 10.77, 6.73], [9.11, 7.07, 8.42], [6.41, 7.88, 2.51], [8.57, 3.43, 7.36], [2.31, 6.72, 5.77], [5.74, 3.38, 8.02], [4.57, 4.84, 9.99], [8.47, 5.8, 0.93], [4.9, 10.0, 4.78], [5.92, 0.75, 2.09], [2.22, 0.7, 5.89], [6.41, 0.62, 7.26], [9.28, 8.02, 2.68], [2.11, 9.27, 4.75], [4.61, 7.72, 10.43], [5.08, 3.42, 3.08], [7.83, 8.24, 0.26], [2.68, 2.85, 7.87], [9.24, 3.47, 4.68], [2.85, 1.04, 3.23], [3.95, 9.09, 1.87], [2.34, 9.15, 10.17], [10.29, 9.69, 0.42], [7.57, 4.45, 9.74], [8.55, 0.34, 1.69], [1.11, 0.31, 8.37], [8.03, 3.06, 2.03], [0.72, 8.24, 7.59], [2.99, 3.52, 1.22], [5.83, 2.9, 0.37], [8.29, 0.3, 9.51], [8.68, 5.91, 6.11]], "Zn": [[9.49, 1.52, 5.21], [6.15, 5.05, 3.58], [4.6, 7.24, 2.04], [7.51, 7.27, 7.21], [5.26, 10.08, 8.18], [3.5, 2.72, 4.0], [2.39, 8.23, 8.45], [1.04, 10.62, 10.26], [9.47, 6.78, 10.22], [6.11, 0.73, 5.34], [4.42, 10.63, 2.91], [2.43, 1.71, 1.39], [5.86, 8.27, 4.4], [1.74, 5.17, 2.18], [5.41, 1.09, 0.13], [0.04, 3.2, 0.39], [10.7, 9.87, 7.4], [9.38, 4.35, 2.94], [6.41, 7.96, 9.71], [2.34, 4.74, 7.83]]}}, "density": {"method": "The volume that VASP's r²SCAN+rVV10 gave after the learned potential's quench.", "known_error": "It was 4% from the measured density (root mean square) in 45 oxide glasses and dense films.", "g_per_cm3": 4.95}, "thermal_conductivity": {"method": "Calculated by the harmonic theory of Allen and Feldman, in r²SCAN+rVV10 without spin, by our plane-wave PAW DFT code. That relaxed the cell's atoms again at its volume, to 0.003 eV/Å, and found its force constants by perturbation theory, at 500 eV and Γ. They were interpolated to 4×4×4 wavevectors, with the long-ranged forces of the Born charges. A mode's diffusivity sums its couplings to the others by the heat flux, and we gave that sum's delta function a Gaussian's standard deviation of 1 meV, which is four spacings of the lower half of the modes. The modes have Bose–Einstein statistics, and the structure is frozen at every temperature. Anharmonicity, the long free paths of sound waves, any electrons' heat and a film's interfaces are left out.", "known_error": "It usually reads low, and it failed its check on films. For about 55 bulk oxide glasses at room temperature, it gave a median 0.8 of the measured value, and 0.65 to 1.1 for eight in ten. About a quarter of those were measured as diffusivities, which we multiplied by our own heat capacities. For 19 oxide and nitride films the median was 0.8 too, but that range was 0.5 to 1.6, and it predicted the changes between one laboratory's films no better than assuming none. In–Zn and In–Ga–Zn oxides read 0.45 to 0.75, and no oxide of Hf or Zr could be checked. Other temperatures are nearly unchecked, and the cold values can be much lower still, as Si₃N₄'s was at 100 K.", "at_300_k_w_per_m_k": 0.694, "along_x_y_and_z_at_300_k_w_per_m_k": [0.684, 0.67, 0.726], "by_temperature_w_per_m_k": {"100 K": 0.422, "150 K": 0.535, "200 K": 0.608, "250 K": 0.658, "300 K": 0.694, "400 K": 0.738, "500 K": 0.763, "600 K": 0.778}}, "dielectric_response": {"method": "Perturbation theory in r²SCAN+rVV10 by our DFT code, on a shifted 2×2×2 mesh, with the ions' part from the harmonic modes at Γ. One soft mode can dominate that part in a cell.", "known_error": "These weren't themselves checked against measurements. In 356 oxide cells both constants were a median 2% above those of a method in VASP, whose static constant erred by about 25% against measured oxides. That one was 1.6 to 1.8 times too high for five of nine films with much La or Zr, and only 0.4 to 0.6 of the four highest measured constants, those of Nb₂O₅, SrTa₂O₆, LaLuO₃ and a bismuth borate.", "electronic_dielectric_constant": 3.48, "static_dielectric_constant": 11.4, "mean_born_charges_e": {"Ga": 2.89, "Ge": 3.31, "O": -1.87, "Zn": 2.12}}, "run_times": ["r²SCAN+rVV10 relaxation, perturbation theory with a field and Allen–Feldman sums in our DFT code (99 atoms): 600 s on 16 vCPUs (AMD EPYC)."]}